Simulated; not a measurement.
{"formula": "CsCdAuS2", "space_group": "Cmme", "property": "relaxed structure and ground state", "method": {"name": "HSEsol", "program": "dft", "in_general": "The crystal is relaxed with density functional theory in a plane-wave PAW code, using HSEsol, a hybrid of PBEsol with a quarter of exact exchange at short range, with spin. DFT starts from a learned potential's guess (PET-MAD or PET-OMat) where that lies near the starting structure, and from the starting structure too where the guess goes far. A few collinear magnetic orders are tried wherever a moment survives, and the relaxation keeps the starting symmetry unless such an order lowers it. All this is at 0 K, for perfectly ordered crystals, without zero-point energy, spin–orbit coupling, a Hubbard U or long-range dispersion forces. Here r²SCAN relaxes each crystal first and searches its magnetic orders. HSEsol then relaxes it again on a coarser k-mesh, and its energy is corrected to the usual mesh by the change that r²SCAN shows between the two. In HSE06, where we tested it, that leaves an error of about 2 meV per atom in an insulator, and up to 20 in a metal. Where both functionals give a crystal no moments and a gap of over 0.15 eV, and r²SCAN shows that the coarser mesh displaces its structure, that is corrected in the same way.", "caveats": ["HSEsol keeps HSE06's screening length, which HSE06's authors chose partly by its agreement with 13 solids' measured band gaps, and this crystal may have been among them."]}, "values": {"volume_Å3_per_atom": 27.75, "density_g_per_cm3": 6.06, "formation_energy_eV_per_atom": -0.816, "band_gap_eV": 3.0, "least_direct_gap_eV": 3.29, "magnetic_order": "none"}, "structure": {"cell": {"a": 6.588, "b": 13.911, "c": 6.056}, "sites": [["Cs", "4g", 0, 0.25, 0.267], ["Cd", "4a", 0.25, 0, 0], ["Au", "4d", 0, 0, 0.5], ["S", "8m", 0, 0.1076, 0.7889]], "relaxed_in": "HSEsol", "starting_structure": "a measured one from the Crystallography Open Database", "before_relaxation": {"space_group": "Cmme", "cell": {"a": 6.583, "b": 14.055, "c": 6.037}, "sites": [["Cs", "4g", 0, 0.25, 0.2719], ["Cd", "4a", 0.25, 0, 0], ["Au", "4d", 0, 0, 0.5], ["S", "8m", 0, 0.1087, 0.7881]]}}, "measured": ["Measured at an unlisted temperature: a = 6.583 Å, b = 14.055 Å and c = 6.037 Å (Chemistry - A European Journal, 1998; COD 1510375). The relaxed volume is 0.6% smaller. In the measured cell, the relaxed fractional coordinates put every atom within 0.03 Å of its measured place."], "notes_on_the_results": {"notes": ["Relaxed CsCdAuS₂: space group Cmme, 10 atoms in the primitive cell, 27.75 Å³ per atom, 6.06 g/cm³", "Neighbours: Cs has 8 S (2 at 3.51, 2 at 3.73 and 4 at 3.86 Å) and 2 Au at 3.75 Å [CsS₈ cube]. Cd has 4 S at 2.57 Å [CdS₄ tetrahedron, angles 100 to 120°]. Au has 2 S at 2.30 Å (180° apart). S has 1 Au at 2.30 Å, 2 Cd at 2.57 Å and 4 Cs (1 at 3.51, 1 at 3.73 and 2 at 3.86 Å). The shortest Cd–Cd distance is 3.29 Å, Au–Au 3.29 Å and Cd–Au 3.45 Å.", "Formation energy: −0.816 eV per atom, from bcc Cs (space group Im-3m), hcp Cd (space group P6_3/mmc), fcc Au (space group Fm-3m) and orthorhombic S₈ (space group Fddd).", "Magnetism: no moments.", "r²SCAN had relaxed the crystal to 28.79 Å³ per atom.", "Band gap (HSEsol): 3.00 eV, indirect, from the zone-boundary point k = (0, 0, 0.5) to the zone-boundary point k = (0, 1, 0). The least direct gap is 3.29 eV, at the zone-boundary point k = (0, 1, 0). On this structure r²SCAN's gap is 2.60 eV, from the zone-boundary point k = (0, 1, 0.5) to the zone-boundary point k = (0, 1, 0), and its least direct gap is 2.88 eV. Here k is in the reciprocal axes of the conventional cell."]}, "run_times": {"this_calculation": ["r²SCAN single point, 4 runs (10 atoms): from 9 s (3×3×3 k-mesh) to 37 s (36 k-points, spin-polarised) on 4 vCPUs (Intel Xeon), summing to 87 s.", "r²SCAN relaxation (10 atoms, 36 k-points, 5 steps): 17 s on 4 vCPUs (AMD EPYC).", "HSEsol relaxation (10 atoms, 3×3×3 k-mesh, 6 steps): 3.2 min on 16 vCPUs (AMD EPYC).", "r²SCAN single point with band energies, 3 runs (10 atoms, 36 k-points): from 6 s (bands at 14 k-points) to 22 s (bands at 64 k-points) on 4 vCPUs (Intel Xeon), summing to 46 s.", "HSEsol single point with band energies (10 atoms, 36 k-points, bands at 5 k-points): 44 s on 16 vCPUs (AMD EPYC).", "Together these used 73 vCPU-minutes."]}}